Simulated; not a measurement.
{"material": "amorphous Al₄₅Si₃₁Sc₁₆La₈ oxide", "family": "silicate, aluminate and oxynitride glasses", "design": {"Al": 45, "Mg": 0, "Sr": 0, "La": 8, "Y": 0, "Sc": 16, "Ta": 0, "Ti": 0, "nitrogen": 0}, "nominal_atomic_percent": {"Al": 16.95, "Si": 11.68, "Sc": 6.03, "La": 3.01, "O": 62.34}, "method": "A learned potential (a NEP fitted to r²SCAN) cooled 16 melts of about 400 atoms from 3542 K at 7 K/ps in LAMMPS. Anions were kept from pairing in the melts, and any percentage of N in the name is of the anions. The densities and neighbours are the potential's, at 300 K, over the 16 that stayed amorphous. The mean coordination counts the anions around a cation, which lie within 2.4 Å of Al, 3.2 Å of La, 2.75 Å of Sc and 2.1 Å of Si. The neighbours are counted in the same way. The rest are means over small cells, which the potential quenched faster. r²SCAN in the DFT code relaxed the atoms without spin, in a cell whose volume the potential had set, and HSE06 was run on the result. A gap lies between a cell's highest filled and lowest empty levels at Γ, so tail and defect states count. The formation energy is from the elements' crystals and O₂ and N₂ molecules, with no correction. The quench is many orders of magnitude faster than any real melt's, and the glass has no hydrogen or pores, so a deposited film may be denser or lighter. This composition may crystallise or unmix when it is really melted.", "check_against_measurements": {"summary": "This method's density was compared with 56 measurements on bulk silicate, aluminate and oxynitride glasses, of which 23 were new after the potential's last refit. It was 4% low on average and 11% low at worst, in the only glass with Ta, and a change between two glasses was off by 3.7% (root mean square). Only one glass had Ti, and every one with nitrogen also had Mg, Sr, Sc, Y or La. The number density is the same quantity over the known mean mass, so it has the same errors. No deposited film was compared, and nor was any gap, formation energy or coordination number.", "properties": {"density": {"bar": "met", "least_change_taken_as_resolved": "8%"}, "number density": {"bar": "met", "least_change_taken_as_resolved": "8%"}}}, "density_g_per_cm3": {"mean": 3.135, "standard_error": 0.009}, "atoms_per_nm3": {"mean": 76.359, "standard_error": 0.228}, "mean_coordination": {"mean": 4.657, "standard_error": 0.014}, "formation_energy_ev_per_atom": {"mean": -3.188, "standard_error": 0.009}, "r2scan_gap_ev": {"mean": 4.384, "standard_error": 0.137}, "hse06_gap_ev": {"mean": 5.587, "standard_error": 0.124}, "each_glass_density_g_per_cm3": [3.172, 3.152, 3.191, 3.168, 3.112, 3.107, 3.161, 3.15, 3.153, 3.092, 3.101, 3.091, 3.074, 3.193, 3.131, 3.105], "neighbours": {"Al": {"O": {"number": 4.262, "distance_angstrom": 1.801}}, "La": {"O": {"number": 7.192, "distance_angstrom": 2.587}}, "Sc": {"O": {"number": 5.749, "distance_angstrom": 2.167}}, "Si": {"O": {"number": 4.012, "distance_angstrom": 1.634}}}, "small_cells": {"asked": 6, "relaxed": 6, "with_hse06": 6, "whose_relaxation_ended_early": 0, "with_crystalline_order": 0}, "run_times": ["a learned potential's quench at 7 K/ps in LAMMPS, 4 melts to a run, 4 runs (401 atoms): 2,782 to 3,992 s each on 4 vCPUs (AMD EPYC, Intel Xeon).", "a learned potential's quench of 6 small cells in LAMMPS (77 atoms): 228 s on 4 vCPUs (AMD EPYC).", "r²SCAN relaxation, 6 runs (77 to 82 atoms): 24 to 110 s each on 16 vCPUs (Intel Xeon).", "r²SCAN single point, 6 runs (77 to 82 atoms): 9 to 15 s each on 16 vCPUs (Intel Xeon).", "HSE06 single point, 6 runs (77 to 82 atoms): 21 to 43 s each on 16 vCPUs (Intel Xeon)."]}